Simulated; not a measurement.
{"formula": "GaSb", "space_group": "F-43m", "property": "the optical frequencies, with the atoms that move in each", "method": {"name": "lattice dynamics at Γ, starting from the crystal as relaxed in revPBE+D3", "program": "our DFT code", "run_in": "revPBE+D3", "as_run": ["Our DFT code calculated the vibrations at Γ by perturbation theory in revPBE+D3, for the relaxed crystal."], "in_general": "The harmonic frequencies at the zone centre of the primitive cell are calculated in the ground state's own method and magnetic order, for a metal or an insulator. They leave out the longitudinal shift, anharmonicity and the rest of the zone, so they can't show that a crystal is stable. Against 15 or more crystals' measurements, r²SCAN's and HSE06's highest frequency was typically 2 or 3% off, more if soft. Our DFT code gives the force constants, or VASP the forces on displaced atoms, from which our own scripts take them. The scripts impose the crystal's symmetry and the acoustic sum rule, and find the modes."}, "notes": ["Our DFT code calculated the vibrations at Γ by perturbation theory in revPBE+D3, for the relaxed crystal."], "structure": {"cell": {"a": 6.102}, "sites": [["Ga", "4a", 0, 0, 0], ["Sb", "4c", 0.25, 0.25, 0.25]], "relaxed_in": "revPBE+D3", "starting_structure": "a calculated one from the Materials Project"}, "values": {"lowest_optical_vibration_at_Γ_in_cm⁻¹": 227, "highest_vibration_at_Γ_without_the_longitudinal_shift_in_cm⁻¹": 227}, "notes_on_the_results": {"notes": ["Optical vibrations at Γ in cm⁻¹: 227 (×3). Its kinetic energy is 64% Ga and 36% Sb. In a polar crystal these are the transverse frequencies.", "Each element's frequency in cm⁻¹, if one of its atoms moved in every primitive cell, all in step, with the other atoms held, as a root mean square over sites and directions: Ga 181 and Sb 137. The root mean square of all the frequencies at Γ, with the three acoustic ones as zero, is 161 cm⁻¹."]}, "run_times": {"this_calculation": ["Our DFT code, revPBE+D3 DFPT Γ-point phonons with their ground state (2 atoms, 9×9×9 k-mesh): 8 s on 4 vCPUs (Intel Xeon)."]}}